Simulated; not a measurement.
{"formula": "BaH2TeO2F4", "space_group": "Pmn2_1", "property": "phonon spectrum", "method": {"name": "harmonic phonons by finite displacements in r²SCAN", "program": "The DFT code for the forces and phonopy 4.13 for the interpolation, with our own scripts for the force constants and sums", "known_error": "In our tests of r²SCAN on insulators without moments, the highest optical frequency at Γ, without any longitudinal shift, was typically 1.3% from the measured one (91 crystals) and the entropy at 298 K 1.2% (62), with nine in ten within about 6 and 4%, but one soft polar mode was 30% too low."}, "notes": ["The force constants are from frozen waves at 8 distinct wavevectors, on a superlattice that is at least 9 Å across.", "The LO–TO splitting is from Born charges and ε∞ found by perturbation theory with r²SCAN.", "On a superlattice under 10 Å across the displacements may be off by 5% or more, since it has few of the long waves on which they rest.", "The sums over the modes are given whether or not the crystal survives to each temperature, and leave out anharmonicity and thermal expansion.", "An instability between the calculated wavevectors could be missed, as could a weak one to a uniform strain.", "The Debye temperature is that of a Debye spectrum with the same mean frequency, and can lie far from the usual one, which rests on the sound waves.", "The dispersion's lines are in the reciprocal axes of the conventional cell, and run from Γ up to the wave that doubles the primitive cell. A point with * is interpolated, which is least sure for the lowest branches, and can make a real mode imaginary. At ζ = 0 the longitudinal modes have their shift for that direction. On a superlattice under 10 Å across, a low mode with * can be off by half or more, as one was in our test of HfVGe.", "Wavevectors q are in the reciprocal axes of the conventional cell.", "The values leave out spin–orbit coupling.", "The remaining notes are on the crystal's structure and ground state.", "The gap in r²SCAN is typically 20 to 30% too narrow, by our tests.", "With spin–orbit coupling a gap in r²SCAN is usually too narrow, so it needn't be nearer the real one than the gap without."], "caution": "The crystal's structure or ground state is in some doubt; see the notes after the results.", "structure": {"cell": {"a": 8.236, "b": 7.057, "c": 4.697}, "sites": [["Ba", "2a", 0, -0.1439, 0], ["H", "4b", 0.2075, 0.4564, -0.0607], ["Te", "2a", 0, 0.3604, 0.3103], ["O", "4b", 0.1695, 0.5139, 0.1167], ["F", "2a", 0, 0.2376, -0.0657], ["F", "2a", 0, 0.6922, 0.5092], ["F", "4b", 0.1699, 0.1314, 0.3455]], "relaxed_in": "r²SCAN", "starting_structure": "a calculated one from the Open Quantum Materials Database"}, "values": {"has_imaginary_modes": false, "highest_frequency_cm-1": 3545, "optical_frequencies_at_gamma_cm-1": [55, 60, 63, 71, 74, 77, 87, 100, 108, 118, 127, 128, 134, 143, 151, 158, 159, 159, 178, 198, 202, 205, 215, 233, 235, 249, 251, 280, 291, 292, 317, 332, 342, 344, 352, 359, 375, 386, 406, 483, 492, 527, 547, 547, 589, 608, 614, 696, 721, 1003, 1027, 1106, 1148, 3469, 3469, 3524, 3545], "frequencies_at_zone_boundary_cm-1": {"q = (0, 1/2, 0)": [25, 31, 46, 51, 69, 69, 74, 89, 97, 99, 101, 105, 105, 121, 125, 126, 146, 159, 159, 160, 162, 198, 198, 203, 212, 217, 251, 253, 255, 257, 277, 302, 302, 320, 328, 340, 352, 374, 376, 377, 385, 415, 492, 505, 524, 547, 548, 589, 614, 622, 698, 731, 1002, 1027, 1106, 1147, 3469, 3469, 3524, 3543], "q = (1/2, 0, 0)": [33, 33, 40, 40, 67, 67, 69, 69, 78, 78, 100, 100, 117, 117, 140, 140, 154, 154, 157, 157, 168, 168, 199, 199, 208, 208, 238, 238, 252, 252, 302, 302, 319, 319, 339, 339, 357, 357, 371, 371, 400, 400, 487, 487, 537, 537, 586, 586, 606, 606, 715, 715, 1014, 1014, 1140, 1140, 3468, 3468, 3544, 3544], "q = (1/2, 1/2, 0)": [38, 38, 61, 61, 64, 64, 73, 73, 98, 98, 99, 99, 112, 112, 127, 127, 156, 156, 166, 166, 177, 177, 203, 203, 212, 212, 248, 248, 260, 260, 285, 285, 316, 316, 330, 330, 357, 357, 378, 378, 397, 397, 499, 499, 530, 530, 586, 586, 607, 607, 716, 716, 1014, 1014, 1131, 1131, 3468, 3468, 3537, 3537], "q = (1/2, 0, 1/2)": [42, 42, 65, 65, 70, 70, 86, 86, 92, 92, 100, 100, 120, 120, 132, 132, 144, 144, 153, 153, 170, 170, 204, 204, 210, 210, 248, 248, 259, 259, 289, 289, 319, 319, 324, 324, 358, 358, 367, 367, 394, 394, 490, 490, 542, 542, 578, 578, 645, 645, 683, 683, 1069, 1069, 1089, 1089, 3500, 3500, 3521, 3521], "q = (0, 0, 1/2)": [46, 46, 53, 53, 77, 77, 84, 84, 91, 91, 96, 96, 118, 118, 136, 136, 144, 144, 153, 153, 171, 171, 202, 202, 210, 210, 250, 250, 255, 255, 309, 309, 312, 312, 321, 321, 352, 352, 366, 366, 397, 397, 492, 492, 538, 538, 581, 581, 646, 646, 683, 683, 1058, 1058, 1097, 1097, 3499, 3499, 3523, 3523], "q = (0, 1/2, 1/2)": [50, 50, 71, 71, 82, 82, 83, 83, 93, 93, 101, 101, 117, 117, 128, 128, 136, 136, 163, 163, 182, 182, 203, 203, 212, 212, 246, 246, 252, 252, 288, 288, 312, 312, 328, 328, 364, 364, 364, 364, 398, 398, 496, 496, 538, 538, 581, 581, 646, 646, 681, 681, 1058, 1058, 1097, 1097, 3499, 3499, 3520, 3520], "q = (1/2, 1/2, 1/2)": [62, 62, 69, 69, 76, 76, 87, 87, 93, 93, 104, 104, 114, 114, 121, 121, 138, 138, 165, 165, 175, 175, 205, 205, 212, 212, 243, 243, 261, 261, 293, 293, 312, 312, 320, 320, 366, 366, 367, 367, 394, 394, 494, 494, 542, 542, 578, 578, 645, 645, 682, 682, 1068, 1068, 1087, 1087, 3500, 3500, 3519, 3519]}, "dispersion_cm-1": {"(ζ, 0, 0)": {"ζ = 0": [0, 0, 0, 55, 60, 63, 71, 77, 82, 87, 100, 108, 118, 127, 129, 134, 143, 151, 158, 159, 175, 178, 202, 203, 205, 215, 233, 235, 249, 269, 280, 292, 317, 332, 342, 344, 352, 352, 359, 386, 397, 406, 483, 492, 527, 547, 572, 589, 608, 614, 709, 721, 1003, 1027, 1131, 1148, 3469, 3469, 3542, 3545], "ζ = 1/4*": [17, 19, 39, 49, 54, 66, 70, 72, 81, 87, 99, 104, 115, 122, 136, 138, 146, 152, 158, 162, 170, 173, 200, 202, 206, 213, 236, 237, 249, 260, 290, 299, 316, 328, 334, 347, 351, 361, 364, 377, 399, 404, 484, 491, 530, 544, 577, 590, 606, 611, 711, 719, 1006, 1023, 1134, 1146, 3468, 3468, 3543, 3545], "ζ = 1/2": [33, 33, 40, 40, 67, 67, 69, 69, 78, 78, 100, 100, 117, 117, 140, 140, 154, 154, 157, 157, 168, 168, 199, 199, 208, 208, 238, 238, 252, 252, 302, 302, 319, 319, 339, 339, 357, 357, 371, 371, 400, 400, 487, 487, 537, 537, 586, 586, 606, 606, 715, 715, 1014, 1014, 1140, 1140, 3468, 3468, 3544, 3544]}, "(0, ζ, 0)": {"ζ = 0": [0, 0, 0, 55, 60, 63, 71, 74, 78, 87, 100, 108, 118, 127, 128, 143, 151, 157, 159, 159, 170, 198, 202, 205, 208, 216, 233, 249, 251, 263, 280, 291, 301, 332, 338, 344, 352, 359, 375, 386, 386, 412, 483, 509, 527, 547, 547, 589, 614, 623, 696, 732, 1003, 1027, 1105, 1153, 3469, 3469, 3524, 3545], "ζ = 1/4*": [14, 20, 48, 54, 57, 71, 73, 74, 82, 87, 99, 109, 121, 123, 128, 135, 146, 157, 159, 161, 166, 198, 202, 202, 210, 216, 241, 250, 253, 262, 278, 295, 302, 325, 337, 339, 352, 366, 374, 383, 386, 413, 487, 508, 526, 547, 547, 589, 614, 622, 697, 732, 1003, 1027, 1106, 1150, 3469, 3469, 3524, 3544], "ζ = 1/2": [25, 31, 46, 51, 69, 69, 74, 89, 97, 99, 101, 105, 105, 121, 125, 126, 146, 159, 159, 160, 162, 198, 198, 203, 212, 217, 251, 253, 255, 257, 277, 302, 302, 320, 328, 340, 352, 374, 376, 377, 385, 415, 492, 505, 524, 547, 548, 589, 614, 622, 698, 731, 1002, 1027, 1106, 1147, 3469, 3469, 3524, 3543]}, "(0, 0, ζ)": {"ζ = 0": [0, 0, 0, 55, 60, 63, 74, 77, 78, 87, 100, 108, 118, 127, 128, 134, 143, 152, 158, 159, 159, 178, 198, 202, 206, 215, 235, 249, 251, 268, 291, 292, 303, 317, 342, 344, 344, 352, 373, 375, 391, 406, 492, 496, 527, 547, 548, 589, 608, 639, 696, 721, 1003, 1036, 1105, 1148, 3469, 3499, 3524, 3545], "ζ = 1/4*": [19, 32, 51, 59, 65, 76, 81, 82, 92, 95, 95, 99, 107, 125, 131, 133, 143, 152, 156, 157, 158, 177, 199, 204, 207, 213, 237, 251, 253, 265, 296, 300, 306, 317, 329, 338, 346, 358, 364, 372, 392, 403, 492, 494, 531, 545, 559, 601, 606, 654, 682, 709, 1020, 1055, 1092, 1134, 3479, 3507, 3517, 3538], "ζ = 1/2": [46, 46, 53, 53, 77, 77, 84, 84, 91, 91, 96, 96, 118, 118, 136, 136, 144, 144, 153, 153, 171, 171, 202, 202, 210, 210, 250, 250, 255, 255, 309, 309, 312, 312, 321, 321, 352, 352, 366, 366, 397, 397, 492, 492, 538, 538, 581, 581, 646, 646, 683, 683, 1058, 1058, 1097, 1097, 3499, 3499, 3523, 3523]}}, "density_of_states": {"bin_width_cm-1": 200, "percent_of_modes": [37, 32, 11, 7, 0, 7, 0, 0, 0, 0, 0, 0, 0, 0, 0, 0, 0, 7]}, "mean_frequency_cm-1": 542, "mean_frequency_by_element_cm-1": {"Ba": 94, "H": 1656, "Te": 177, "O": 440, "F": 239}, "debye_temperature_of_the_mean_frequency_K": 1039, "widest_gap_cm-1": 2315, "branch_groups": [{"branches": 26, "range_cm-1": [0, 219], "kinetic_energy_percent": {"F": 48, "Ba": 23, "Te": 17, "O": 11}}, {"branches": 4, "range_cm-1": [233, 269], "kinetic_energy_percent": {"F": 67, "O": 23}}, {"branches": 12, "range_cm-1": [277, 415], "kinetic_energy_percent": {"F": 58, "O": 32}}, {"branches": 2, "range_cm-1": [483, 509], "kinetic_energy_percent": {"F": 75, "O": 15}}, {"branches": 8, "range_cm-1": [524, 732], "kinetic_energy_percent": {"H": 47, "O": 44}}, {"branches": 4, "range_cm-1": [1002, 1153], "kinetic_energy_percent": {"H": 95}}, {"branches": 4, "range_cm-1": [3468, 3545], "kinetic_energy_percent": {"H": 94}}], "zero_point_energy_meV_per_atom": 100.7, "vibrational_free_energy_meV_per_atom": {"50 K": 100, "100 K": 97, "200 K": 85, "298 K": 64, "600 K": -34, "1000 K": -215}, "vibrational_entropy_J_per_K_mol_atoms": {"50 K": 2.8, "100 K": 7.9, "200 K": 16.7, "298 K": 23.5, "600 K": 37.6, "1000 K": 49.0}, "isochoric_heat_capacity_J_per_K_mol_atoms": {"50 K": 4.9, "100 K": 9.9, "200 K": 15.6, "298 K": 18.4, "600 K": 21.6, "1000 K": 22.9}, "isochoric_specific_heat_at_298_K_J_per_g_K": 0.49, "mean_on_site_force_constant_N_per_m": {"Ba": 95, "H": 259, "Te": 427, "O": 395, "F": 82}, "rms_displacement_along_one_axis_at_298_K_Å": {"Ba": 0.119, "H": 0.185, "Te": 0.107, "O": 0.124, "F": 0.151}, "rms_displacement_along_one_axis_at_0_K_Å": {"Ba": 0.041, "H": 0.139, "Te": 0.038, "O": 0.064, "F": 0.073}, "rms_displacement_by_axis_at_298_K_Å": {"Ba": {"a": 0.122, "b": 0.111, "c": 0.123}, "H": {"a": 0.173, "b": 0.204, "c": 0.177}, "Te": {"a": 0.103, "b": 0.111, "c": 0.106}, "O": {"a": 0.11, "b": 0.132, "c": 0.13}, "F": {"a": 0.153, "b": 0.149, "c": 0.15}}}, "ground_state": {"method": "r²SCAN", "program": "dft", "energy_above_hull_meV_per_atom": 38, "magnetic_order": "none"}, "notes_on_the_results": {"notes": ["The optical frequencies at Γ are without the shift of the longitudinal modes, which takes none above the highest.", "The zone's boundary is listed only where a wave doubles the cell. The softest mode there has 45% of its kinetic energy on Ba, 30% on Te, 14% on F and 10% on O, and moves the atoms mostly along c.", "The remaining notes are on the crystal's structure and ground state.", "The crystal's relaxation moved far from the starting structure."]}, "run_times": {"this_property": ["r²SCAN single point (20 atoms, 64 k-points): 23 s on 4 vCPUs (AMD EPYC).", "r²SCAN single point, 145 runs: from 7 s (20 atoms, 64 k-points) to 26 s (40 atoms, 32 k-points) on 16 vCPUs (AMD EPYC), summing to 38 min.", "r²SCAN DFPT permittivity and Born charges with their ground state (20 atoms, 54 k-points, further k-points of its own for the field's response): 16 s on 16 vCPUs (AMD EPYC).", "phonopy, phonon spectrum and thermal properties from given force constants (20 atoms): 5 s on 4 vCPUs (AMD EPYC).", "phonopy, phonon density of states from given force constants (20 atoms): 2 s on 4 vCPUs (AMD EPYC).", "phonopy, phonon dispersion from given force constants (20 atoms): 2 s on 4 vCPUs (AMD EPYC).", "Together these used 10 vCPU-hours."]}}